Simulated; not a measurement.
{"formula": "AuSbO3", "space_group": "C2/m", "property": "point defect", "of": {"defect": "Cl on O's site", "site": ["O", "4i", 0.4458, 0, 0.6832]}, "method": {"name": "HSE06 supercell at one k-point, with the atoms held where r²SCAN left them after a search in PBEsol, and corrected for its size", "program": "VASP 6.6.1, with our DFT code for the band gap and the permittivities, and pydefect 0.10.1 for the correction", "known_error": "Twenty donors' levels were 0.13 eV from measured ones on average, but the eight deeper than 0.1 eV were 0.3 off and the worst 1.2; those tests had no host whose gap r²SCAN closes."}, "caution": "Some of these results are doubtful; see the notes after them.", "values": {"host_band_gap_eV": 0.52, "stable_charges": [0], "further_charges_may_be_stable": true, "transition_levels": []}, "structure": {"cell": {"a": 5.394, "b": 9.218, "c": 6.471, "beta": 105.76}, "sites": [["Au", "4g", 0, 0.1813, 0], ["Sb", "4h", 0, 0.34, 0.5], ["O", "4i", 0.4458, 0, 0.6832], ["O", "8j", 0.1294, 0.1893, 0.329]], "relaxed_in": "r²SCAN", "starting_structure": "a calculated one from the Open Quantum Materials Database"}, "ground_state": {"method": "r²SCAN", "program": "our DFT code", "energy_above_hull_meV_per_atom": 40, "magnetic_order": "none"}, "notes_on_the_results": {"notes": ["The perfect crystal gains by a distortion that a defect or a carrier set off in another calculation, so it is probably unstable at 0 K, and these numbers are for the undistorted form.", "Charges from +1 to −1 were calculated, in a supercell of 60 atoms whose images lie 9.5 Å apart. There, at one mean-value k-point, away from Γ, VASP relaxed eleven defect structures with PBEsol, and then, with r²SCAN, the best at each charge that the defect held. A relaxation stops, often at its first step in the second functional, once it is predicted to gain under 4 meV more in the first or 8 meV in the second, and that gain is counted. One that runs out of steps may have up to 50 meV left. The size correction (after Kumagai and Oba) uses a static permittivity of 5.7 to 7.8 by axis, from our DFT code's perturbation theory with r²SCAN. That functional gives this crystal next to no gap, so the permittivity is a rough one, from a coarse k-mesh that avoids the points of high symmetry, and with the response to a field in HSE06. Of two sites it is on the one that is lowest at a charge of +1, by 0.89 eV in PBEsol. Its other charges were started only there, and on another site its levels may differ.", "VASP then ran HSE06 on one of the defect's structures and on the perfect cell, with the atoms held. Those are the states that were stable in r²SCAN or might become so, and the hybrid hasn't tested any other charge. The valence-band top is the perfect cell's highest level, moved by r²SCAN's step from its k-point to the true top, and the gap of 0.5 eV is HSE06's by our DFT code. Spin–orbit coupling is left out, and may narrow that gap by up to a few tenths of an eV.", "The defect is neutral at every Fermi level, with no level found in the gap. No positive state was found to be stable in the gap. No negative state was found to be stable in the gap.", "Counting from the valence-band top, the study from r²SCAN's energies, in the same gap, has no level in the gap.", "At a charge of 0, with one unpaired electron, it has 2 Sb at 2.56 Å and 3 O at 3.03 to 3.09 Å, where O had 2 Sb at 1.96 Å and 3 O at 2.59 to 2.89 Å, and lies 0.7 Å off the site.", "At a charge of 0 a carrier has a wide orbital, which in so small a cell gains up to 0.14 eV too much by exchange with itself, so it may be bound that much less.", "In our runs such a defect very seldom keeps an odd electron at every Fermi level, so another stable charge and its level may well have been missed. Only the nearest neighbours are listed, so longer bonds may be left out.", "In r²SCAN the crystal's bands meet or nearly do, so its step to the valence-band top is rough.", "The remaining notes are on the crystal's structure and ground state.", "The ground state's bands, in r²SCAN, touch or overlap only slightly, and that functional can close a real gap."]}, "run_times": {"this_property": ["Our DFT code, r²SCAN single point, 2 runs (10 atoms): 5 s (63 k-points) and 9 s (245 k-points) on 4 vCPUs.", "Our DFT code, r²SCAN single point with band energies, 5 runs (10 atoms): from 8 s (180 k-points, bands at 27 k-points) to 2.7 min (180 k-points, bands at 1,373 k-points) on 4 vCPUs, summing to 3.4 min.", "Our DFT code, HSE06 single point with band energies, 2 runs (10 atoms, 100 k-points): 52 s (bands at 4 k-points) and 2.2 min (bands at 5 k-points) on 16 vCPUs.", "Our DFT code, r²SCAN DFPT permittivity and Born charges with their ground state (10 atoms, 48 k-points): 2.4 min on 4 vCPUs (AMD EPYC 9R45).", "Our DFT code, HSE06 DFPT permittivity and Born charges with their ground state (10 atoms, 48 k-points): 12 min on 16 vCPUs (AMD EPYC).", "Our DFT code, r²SCAN DFPT Γ-point phonons with their ground state (10 atoms, 48 k-points): 20 s on 16 vCPUs (AMD EPYC).", "pydefect, finite-size charge corrections, 10 runs: 2 to 3 s each on 4 vCPUs, summing to 22 s.", "Its runs, timed or not, include those on the perfect crystal, and the semilocal search for the defect's structures."]}}